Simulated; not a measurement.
{"formula": "SmMoO4Cl", "space_group": "C2/m", "property": "vacancy", "of": {"defect": "Sm vacancy", "charge": 0}, "method": {"name": "r²SCAN supercell, relaxed in a fixed cell", "program": "our DFT code", "known_error": "In 25 pure metals the vacancy's energy was 0.3 eV from the measured one on average and up to 1.1 eV off, and five vacancies other than O's in compounds with a gap were 0.2 to 1.1 eV too low; no alloy or metallic compound was checked, and of magnetic compounds only two oxides, whose O vacancies were 0.3 and 0.9 eV too high."}, "notes": ["It is in a supercell of 84 atoms that repeats every 10.4 Å.", "The 4f electrons of Sm are held in the core, so a vacancy's electrons or holes can't change their number here. If they do in the real crystal, the vacancy takes less energy.", "In the compound the chemical potential of Sm is at most its element's, and wherever it is lower, the vacancy costs less by as much.", "Only the neutral defect was calculated, though in a crystal with a gap a charged one may cost less.", "The remaining notes are on the crystal's structure and ground state.", "Sm is calculated as trivalent, with its 4f electrons held in the core, so their moment and levels are left out. Its PAW file is pslibrary's, regenerated with an added f projector that was set by agreement with VASP.", "Sm's empty 4f level may really lie below the conduction band, and narrow the gap.", "The gap in r²SCAN is usually too narrow, unless a real 4f level lies inside it."], "caution": "Some of these results are doubtful; see the notes after them.", "values": {"formation_energy_with_its_atom_put_in_its_element_eV": 13.47, "the_same_with_no_atom_moved_eV": 15.93, "element_as": "rhombohedral Sm (space group R-3m)", "change_of_net_moment_without_4f_moments_muB": null}, "structure": {"cell": {"a": 10.383, "b": 7.38, "c": 6.918, "beta": 106.84}, "sites": [["Sm", "4i", 0.2229, 0, 0.1125], ["Mo", "4i", 0.3626, 0, 0.7324], ["O", "4i", 0.2947, 0, 0.4709], ["O", "4i", 0.4617, 0, 0.2053], ["O", "8j", 0.1969, 0.3142, 0.1513], ["Cl", "4i", 0.0104, 0, 0.7621]], "relaxed_in": "r²SCAN", "starting_structure": "a calculated one from the Materials Project"}, "ground_state": {"method": "r²SCAN", "program": "our DFT code", "energy_above_hull_meV_per_atom": 0, "magnetic_order_without_4f_moments": "none"}, "notes_on_the_results": {"notes": ["In the unrelaxed cell, electrons or holes crowd the bands, for which our own rough estimate has taken 0.74 eV off. Without such corrections, relaxing gains 2.92 eV.", "Relaxing moves the nearest atoms: 6 O by up to 0.17 Å outwards; 2 Cl by 0.26 to 0.95 Å inwards. The distances that shorten by 0.4 Å or more, to under 3.6 Å, are 1 Cl–Cl from 3.36 to 2.00 Å and 2 Cl–O from 3.65 to 3.03 Å.", "It has no moment in this cell, where both spins share an odd number of electrons equally, though a lone vacancy would have at least one unpaired. A state with 1.0 μB lies 0.06 eV lower in this cell. It was set aside, since it lies higher once each has its estimated correction for band filling. That estimate is rough for such a vacancy, so its moment is unsure. The crystal's gap in r²SCAN is 3.07 eV, and the vacancy leaves 2.0 empty states in it, about 2.2 eV above the valence band, and 1.0 holes in the valence band or near it. Electrons or holes crowd the band of so small a cell, and an estimate of that, 0.26 eV, has been taken off the energy. Even so, the vacancy's energy can lie 0.5 eV from a lone one's.", "Many real oxides, nitrides and halides trap a hole on one or two anions beside a cation's vacancy, and a functional without exact exchange tends to spread it. So such a vacancy's empty levels may lie much deeper in the gap, and nothing here shows that it is a shallow acceptor.", "A learned potential (PET-OMat) gave DFT its first guess. It also pushed the atoms around this vacancy to look for other minima, and the lowest that it reached in that way led DFT to the same energy as another starting structure. From the undistorted crystal, DFT reached the same energy. Eight further starting structures for DFT had a new bond between two of the vacancy's anions, or one anion moved into the empty site. Those gave no clearly lower form. Also relaxed: the same site from a starting structure with bonded anions, 1.00 eV higher (its largest move is Cl's 1.61 Å and its shortest new contact is Cl–O at 1.69 Å); the same site from a starting structure with an anion in the empty site, 1.30 eV higher (its largest move is Cl's 2.15 Å, its shortest new contact is O–O at 1.29 Å and its highest filled level lies about 0.3 eV above the valence band); the same site from a starting structure with an anion in the empty site, 1.63 eV higher (its largest move is O's 1.14 Å and its shortest new contact is O–O at 1.41 Å); the same site from a starting structure with bonded anions, 1.84 eV higher; the same site from a starting structure with bonded anions, 2.85 eV higher."]}, "run_times": {"this_property": ["The learned potential PET-OMat, relaxations of a supercell with a vacancy (83 atoms, 1 defect position): 3.0 min on 16 vCPUs (AMD EPYC).", "Our DFT code, r²SCAN relaxation in a fixed cell, 23 runs (5 k-points): from 30 s (84 atoms, 6 steps) to 3.4 min (83 atoms, spin-polarised, 19 steps) on 16 vCPUs, summing to 28 min.", "Our DFT code, r²SCAN single point, 24 runs (83 atoms): from 22 s (5 k-points) to 81 s (5 k-points, spin-polarised) on 16 vCPUs (AMD EPYC), summing to 17 min.", "Our DFT code, r²SCAN single point, 2 runs (14 atoms): 11 s (30 k-points) and 12 s (72 k-points) on 4 vCPUs (AMD EPYC).", "Together these used 13 vCPU-hours.", "Its runs, timed or not, include those on the perfect crystal, but not any shared ones behind its element's energy."]}}